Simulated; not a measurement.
{"formula": "Mo2FeB2", "space_group": "Immm", "property": "magnetic ordering temperature, exchange couplings and magnons", "method": {"name": "r²SCAN linear response, with a classical Monte Carlo", "program": "The DFT code and UppASD 6.0.2"}, "notes": ["The spins are turned slightly, with all the electrons free to relax, and the energy is mapped on E = −Σ J e·e over pairs of unit vectors, so a positive J favours parallel spins.", "The model leaves out anisotropy, which can hold a collinear order against a small gain.", "The Curie–Weiss temperature is much rougher than an ordering temperature, and can have the wrong sign where couplings compete.", "A coupling's neighbours are the number of such pairs that an atom of its first site has, on average.", "The remaining notes are on the crystal's structure and ground state.", "r²SCAN puts the magnetic metals Cr, Fe and Co too low in energy beside many of their compounds, so one that has been made can seem unstable, most of all where that element is among its competing phases.", "A non-collinear magnetic order, of which none was calculated, may be lower.", "r²SCAN can give a metal moments that are too large, or that the real one lacks, and can choose the wrong order."], "caution": "Some of these results are doubtful; see the notes after them.", "values": {"neel_temperature_K": null, "mean_field_temperature_K": null, "curie_weiss_temperature_K": 112, "model_keeps_the_order": false, "magnon_bandwidth_meV": null, "mean_spins_with_what_they_induce_μB": {"Fe": 1.71}, "chief_couplings": [{"pair": "Fe–Fe", "distance_Å": 3.12, "neighbours": 2, "spins": "parallel", "J_meV": 7.7}, {"pair": "Fe–Fe", "distance_Å": 4.54, "neighbours": 8, "spins": "half opposed", "J_meV": 6.3}, {"pair": "Fe–Fe", "distance_Å": 4.65, "neighbours": 2, "spins": "opposed", "J_meV": -15.0}, {"pair": "Fe–Fe", "distance_Å": 5.6, "neighbours": 4, "spins": "opposed", "J_meV": -2.0}, {"pair": "Fe–Fe", "distance_Å": 6.24, "neighbours": 2, "spins": "parallel", "J_meV": -2.4}, {"pair": "Fe–Fe", "distance_Å": 6.33, "neighbours": 8, "spins": "half opposed", "J_meV": -1.2}, {"pair": "Fe–Fe", "distance_Å": 7.79, "neighbours": 4, "spins": "opposed", "J_meV": -1.5}, {"pair": "Fe–Fe", "distance_Å": 7.79, "neighbours": 4, "spins": "opposed", "J_meV": 1.0}]}, "structure": {"cell": {"a": 3.122, "b": 4.645, "c": 7.141}, "sites": [["Mo", "4i", 0, 0, 0.2968], ["Fe", "2b", 0, 0.5, 0.5], ["B", "4g", 0, 0.3042, 0]], "relaxed_in": "r²SCAN", "starting_structure": "a calculated one from the Open Quantum Materials Database"}, "ground_state": {"method": "r²SCAN", "program": "dft", "energy_above_hull_meV_per_atom": 41, "magnetic_order": "antiferromagnetic"}, "notes_on_the_results": {"notes": ["In this calculation it is a metal.", "All of one atom's couplings add up to: Fe +64.1 meV. In such a sum each counts as positive where it favours this order. The model fades them out between 12 and 24 Å, and each sum is of the faded ones, though the chief couplings are given whole. Pairs that the crystal's symmetry relates have different couplings in this order, which no Heisenberg model on a rigid lattice would give. The couplings are therefore averaged, and then add up to: Fe +53.5 meV. In the model, parallel spins lie 12 meV per spin above this order, with the structure held.", "Cooled in UppASD, the model ends in a spiral or canted state, 3.5 meV per spin below this order. That gain is 11.7% of the cooled state's energy. In that state the Fe–Fe pairs at 4.54 Å that are opposed in this order have a mean cosine of +0.90, and the Fe–Fe pairs at 4.54 Å that are parallel in this order have a mean cosine of −0.90. That is for the averaged couplings. With those that were calculated, a small turn lowers this order's energy.", "In a classical Monte Carlo (UppASD) the cooled state orders at 151 K, against 233 K in mean field. Since that state isn't the collinear order that was calculated, neither of its temperatures is given as a value. Couplings from small turns may not hold so far from the calculated order, so they suggest only that turning some spins would lower it.", "The response is on a k-mesh of 1,080 points, with a smearing of 0.1 eV.", "A metal's distant couplings converge slowly. In our test on 142 metals of up to 16 atoms, by the force theorem, a k-mesh 1.5 times as fine, with the couplings faded out by 36 Å, changed the mean-field temperature by a median 1%. It changed those stiffnesses and magnon speeds that we would give as values by a median 3%, and one in ten by over 14%, and it reversed the order's stability against small turns in 9 of the metals.", "The remaining notes are on the crystal's structure and ground state.", "The crystal lies 41 meV per atom above another structure of this formula, one from the Materials Project in space group P4/mbm.", "In its magnetic order, a distortion strains the crystal by up to 0.2% and shifts atoms by up to 0.01 Å, which is averaged out in the structure that is given."]}, "run_times": {"this_property": ["r²SCAN single point (10 atoms, 180 k-points, spin-polarised, light settings): 14 s on 4 vCPUs (Intel Xeon).", "r²SCAN single point with exchange couplings (10 atoms, 1,080 k-points, spin-polarised): 17 min on 16 vCPUs (Intel Xeon).", "UppASD, classical Heisenberg Monte Carlo temperature scan with the model's ground state (2 spins and 1,146 couplings per cell, supercells of some thousands of spins): 4.3 min on 4 vCPUs (AMD EPYC).", "Together these used 4.9 vCPU-hours."]}}